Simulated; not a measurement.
{"formula": "BaGaF5", "space_group": "P2_12_12_1", "property": "point defect", "of": {"defect": "interstitial Ba"}, "method": {"name": "HSE06 supercell at one k-point, with the atoms held where r²SCAN left them after a search in PBEsol, and corrected for its size", "program": "VASP 6.6.1, with our DFT code for the band gap and the permittivities, and pydefect 0.10.1 for the correction"}, "notes": ["Charges from +2 to 0 were calculated, in a supercell of 112 atoms whose images lie 11.4 Å apart. There, at one mean-value k-point, away from Γ, VASP relaxed seven defect structures with PBEsol, and then, with r²SCAN, the best at each charge that the defect held. A relaxation stops, often at its first step in the second functional, once it is predicted to gain under 4 meV more in the first or 8 meV in the second, and that gain is counted. One that runs out of steps may have up to 50 meV left. The size correction (after Kumagai and Oba) uses a static permittivity of 8.8 to 9.1 by axis.", "Only its likeliest places were calculated, so a lower one may have been missed. Only the nearest neighbours are listed, so longer bonds may be left out.", "The remaining notes are on the crystal's structure and ground state.", "The gap of a halide in r²SCAN is typically 25 to 35% too narrow, by our tests."], "caution": "Some of these results are doubtful; see the notes after them.", "values": {"host_band_gap_eV": 8.54, "stable_charges": [2, 0], "further_charges_may_be_stable": true, "transition_levels": [{"charges": "+2/0", "above_valence_band_eV": 6.76, "below_conduction_band_eV": 1.78}]}, "structure": {"cell": {"a": 4.93, "b": 5.679, "c": 13.933}, "sites": [["Ba", "4a", 0.2243, 0.1561, 0.1586], ["Ga", "4a", 0.1802, 0.1428, 0.4152], ["F", "4a", 0.0158, 0.8619, 0.002], ["F", "4a", 0.0356, 0.8945, 0.4846], ["F", "4a", 0.1189, 0.648, 0.1701], ["F", "4a", 0.1612, 0.0731, 0.8295], ["F", "4a", 0.1905, 0.6018, 0.8447]], "relaxed_in": "r²SCAN", "starting_structure": "a measured one from the Crystallography Open Database"}, "ground_state": {"method": "r²SCAN", "program": "our DFT code", "energy_above_hull_meV_per_atom": 0, "magnetic_order": "none"}, "notes_on_the_results": {"notes": ["VASP then ran HSE06 on three of the defect's structures and on the perfect cell, with the atoms held. Those are the states that were stable in r²SCAN or might become so, and the hybrid hasn't tested any other charge. The valence-band top is the perfect cell's highest level, moved by r²SCAN's step from its k-point to the true top, and the gap of 8.5 eV is HSE06's by our DFT code.", "As the Fermi level rises through the gap, the defect's charge goes from +2 to 0. (+2/0) lies 6.76 eV above the valence-band top and 1.78 eV below the conduction-band bottom. It takes more than one electron at once (negative U), and there the charge +1 lies 0.79 eV higher. No negative state was found to be stable in the gap.", "Counting from the valence-band top, the study from r²SCAN's energies, in the same gap, has (+2/0) at 6.67 eV.", "At a charge of +2, it has 8 F at 2.40 to 2.76 Å, and one Ba atom has moved 1.7 Å away from it. At a charge of 0, it has 6 F at 2.37 to 2.82 Å, and one F atom has moved 1.2 Å away from it.", "No run was made at a negative charge, since the search stops where PBEsol shows no level of the defect's own for more electrons, so such a state isn't ruled out.", "HSE06 often makes so wide a gap too narrow, by a few tenths of an eV or, in the widest, by over 2 eV, so levels may lie further from one edge or both than is given, and one just inside the true gap may be missed.", "The remaining notes are on the crystal's structure and ground state.", "Learned potentials relaxed some other structures of this formula and put them higher, and DFT didn't calculate them, so one may still be lower."], "on_the_method": {"known_error": "This sort of defect wasn't checked systematically, but donors' levels deeper than 0.1 eV were 0.3 eV from measured ones on average, and anion vacancies' 0.5 eV."}}, "run_times": {"this_property": ["Our DFT code, r²SCAN single point (28 atoms, 24 k-points): 24 s on 4 vCPUs (AMD EPYC).", "Our DFT code, HSE06 single point with band energies (28 atoms, 18 k-points, bands at 1 k-point): 2.1 min on 16 vCPUs (AMD EPYC).", "Our DFT code, r²SCAN single point with band energies (28 atoms, 64 k-points, bands at 4 k-points): 36 s on 4 vCPUs (AMD EPYC).", "Our DFT code, r²SCAN DFPT Γ-point phonons, permittivity and Born charges with their ground state (28 atoms, 24 k-points, further k-points of its own for the field's response): 1.9 min on 16 vCPUs (AMD EPYC).", "pydefect, finite-size charge corrections, 9 runs: 2 to 3 s each on 4 vCPUs, summing to 25 s.", "Its runs, timed or not, include those on the perfect crystal, and the semilocal search for the defect's structures."]}}